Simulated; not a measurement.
{"material": "amorphous Hf₇₃Al₂₇ oxide", "nominal_atomic_percent": {"Al": 9.42, "Hf": 25.48, "O": 65.1}, "how_its_cells_were_made": "The learned potential PET-MAD-S 1.6 cooled 6 melts of about 102 atoms (starting temperature 4000 to 4500 K) at 88 to 98 K/ps, with its pressure corrected to DFT's, to 45% of their starting temperature, and then to 300 K in a few ps. VASP, in r²SCAN+rVV10 without spin, then relaxed each glass's atoms and volume at 0 K. Springs kept the hot anions from pairing. So fast a quench leaves more disorder than a real glass has, and the composition may really crystallise or unmix.", "cell": "Number 4 of 6. One cell's values scatter about the glass's.", "atoms_in_the_cell": {"Al": 8, "Hf": 26, "O": 64}, "structure": {"method": "A learned potential's quench, last relaxed in r²SCAN+rVV10 by our DFT code.", "cubic_cell_side_angstrom": 10.623, "positions_angstrom": {"Al": [[10.06, 8.88, 8.87], [6.56, 0.22, 3.59], [9.34, 3.99, 8.21], [9.1, 2.11, 4.36], [4.54, 6.11, 6.47], [0.85, 9.75, 3.71], [0.52, 5.64, 3.63], [4.07, 2.99, 6.28]], "Hf": [[2.99, 5.61, 1.57], [0.7, 1.7, 7.18], [7.25, 9.02, 0.65], [0.09, 8.02, 1.09], [3.26, 0.27, 5.03], [1.67, 4.78, 6.22], [3.3, 0.37, 8.51], [1.0, 0.59, 0.11], [1.59, 2.66, 3.12], [6.62, 5.4, 1.17], [3.37, 7.67, 4.17], [5.79, 9.38, 6.55], [5.55, 1.53, 0.41], [4.27, 4.08, 9.53], [9.92, 3.29, 1.08], [7.99, 6.91, 6.83], [1.07, 7.74, 6.62], [8.29, 0.73, 9.31], [0.85, 5.71, 9.71], [6.5, 2.13, 7.18], [4.92, 2.94, 3.42], [8.97, 10.22, 6.04], [3.58, 9.41, 1.43], [7.15, 5.07, 4.42], [5.24, 7.49, 9.36], [8.41, 8.01, 3.56]], "O": [[8.34, 3.6, 4.76], [7.27, 0.16, 7.1], [2.48, 4.56, 10.27], [1.33, 9.43, 2.01], [2.81, 6.78, 6.13], [3.75, 4.66, 5.7], [1.46, 1.3, 8.98], [9.88, 9.39, 4.32], [1.27, 2.16, 1.22], [1.79, 8.86, 4.97], [9.68, 1.62, 10.49], [3.57, 9.55, 3.48], [7.27, 0.41, 0.52], [4.44, 9.26, 8.14], [10.17, 4.21, 9.8], [0.06, 3.62, 7.16], [3.95, 7.4, 2.2], [10.1, 1.3, 5.6], [10.01, 2.31, 2.9], [6.84, 9.33, 2.74], [2.24, 6.14, 3.43], [0.97, 3.98, 4.48], [6.29, 5.73, 6.09], [4.53, 1.11, 6.9], [8.25, 9.32, 9.46], [5.74, 2.93, 5.3], [5.7, 4.69, 2.97], [6.51, 7.85, 7.84], [1.15, 8.76, 8.25], [0.38, 6.21, 5.38], [5.17, 8.98, 0.19], [4.41, 5.98, 8.28], [4.17, 0.66, 1.58], [3.28, 3.67, 2.39], [5.35, 10.56, 4.87], [5.12, 3.49, 7.76], [8.53, 5.46, 7.92], [6.34, 1.37, 9.1], [8.2, 4.23, 1.22], [4.88, 7.81, 5.52], [1.75, 6.87, 0.59], [10.25, 7.01, 2.86], [1.56, 0.72, 3.89], [1.19, 5.99, 7.85], [7.52, 8.77, 5.46], [7.96, 0.76, 4.51], [10.14, 7.22, 9.91], [9.85, 0.15, 7.91], [8.31, 2.57, 8.02], [2.42, 2.94, 6.99], [8.89, 8.59, 1.63], [5.68, 3.54, 0.33], [3.37, 2.21, 4.58], [9.55, 8.29, 7.1], [6.2, 1.7, 2.61], [7.3, 6.49, 2.74], [0.65, 4.61, 2.0], [6.89, 7.03, 10.53], [3.96, 1.96, 9.7], [2.7, 10.09, 10.32], [4.67, 5.8, 0.23], [10.5, 9.64, 10.46], [2.15, 0.28, 6.71], [8.51, 6.45, 4.93]]}}, "density": {"method": "The volume that VASP's r²SCAN+rVV10 gave after the learned potential's quench.", "known_error": "It was 4% from the measured density (root mean square) in 45 oxide glasses and dense films.", "g_per_cm3": 8.15}, "thermal_conductivity": {"method": "Calculated by the harmonic theory of Allen and Feldman, in r²SCAN+rVV10 without spin, by our plane-wave PAW DFT code. That relaxed the cell's atoms again at its volume, to 0.003 eV/Å, and found its force constants by perturbation theory, at 500 eV and Γ. They were interpolated to 4×4×4 wavevectors, with the long-ranged forces of the Born charges. A mode's diffusivity sums its couplings to the others by the heat flux, and we gave that sum's delta function a Gaussian's standard deviation of 1.2 meV, which is four spacings of the lower half of the modes. The modes have Bose–Einstein statistics, and the structure is frozen at every temperature. Anharmonicity, the long free paths of sound waves, any electrons' heat and a film's interfaces are left out.", "known_error": "It usually reads low, and it failed its check on films. For about 55 bulk oxide glasses at room temperature, it gave a median 0.8 of the measured value, and 0.65 to 1.1 for eight in ten. About a quarter of those were measured as diffusivities, which we multiplied by our own heat capacities. For 19 oxide and nitride films the median was 0.8 too, but that range was 0.5 to 1.6, and it predicted the changes between one laboratory's films no better than assuming none. In–Zn and In–Ga–Zn oxides read 0.45 to 0.75, and no oxide of Hf or Zr could be checked. Other temperatures are nearly unchecked, and the cold values can be much lower still, as Si₃N₄'s was at 100 K.", "at_300_k_w_per_m_k": 0.766, "along_x_y_and_z_at_300_k_w_per_m_k": [0.74, 0.772, 0.785], "by_temperature_w_per_m_k": {"100 K": 0.359, "150 K": 0.504, "200 K": 0.618, "250 K": 0.703, "300 K": 0.766, "400 K": 0.845, "500 K": 0.89, "600 K": 0.917}}, "dielectric_response": {"method": "Perturbation theory in r²SCAN+rVV10 by our DFT code, on a shifted 2×2×2 mesh, with the ions' part from the harmonic modes at Γ. One soft mode can dominate that part in a cell.", "known_error": "These weren't themselves checked against measurements. In 356 oxide cells both constants were a median 2% above those of a method in VASP, whose static constant erred by about 25% against measured oxides. That one was 1.6 to 1.8 times too high for five of nine films with much La or Zr, and only 0.4 to 0.6 of the four highest measured constants, those of Nb₂O₅, SrTa₂O₆, LaLuO₃ and a bismuth borate.", "electronic_dielectric_constant": 4.0, "static_dielectric_constant": 14.9, "mean_born_charges_e": {"Al": 3.06, "Hf": 4.84, "O": -2.35}}, "run_times": ["r²SCAN+rVV10 relaxation, perturbation theory with a field and Allen–Feldman sums in our DFT code (98 atoms): 794 s on 16 vCPUs (AMD EPYC)."]}